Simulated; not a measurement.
{"formula": "Y2MgCo2", "space_group": "Cmmm", "property": "magnetic ground state among collinear orders", "method": {"name": "r²SCAN", "program": "dft", "known_error": "On metals of V to Ni other than oxides and halides in our tests, it told rightly whether a magnet has a net moment or is an antiferromagnet in 82 of 96, made strong magnets' net moments 14% too large on average, and gave moments to 13 of 22 that have no magnetic order. Its competing phases and elements may have used any of our builds. Put on one zero, their energies agreed within 0.13 meV per atom in nine of ten, but about one magnetic run in fifty ended in another state."}, "notes": ["The moments are spins alone, and a site's is that within a sphere whose radius is about 0.4 of its atom's shortest bond.", "r²SCAN puts the magnetic metals Cr, Fe and Co too low in energy beside many of their compounds, so one that has been made can seem unstable, most of all where that element is among its competing phases.", "Plain r²SCAN's moments in the antiferromagnetic metals that we tested were about right where the measured ones are large, but 1 to 2 μB too high where those are about 2 μB or less. Plain r²SCAN also gives moments, small or large, to many metals that have no magnetic order."], "caution": "Some of these results are doubtful; see the notes after them.", "values": {"magnetic_order": "antiferromagnetic", "kind_of_order_is_decided_in_this_method": true, "net_moment_μB_per_formula_unit": 0.0, "site_moments_μB": {"Mg": [0.06, -0.06], "Co": [1.54, -1.54]}, "list_of_orders": [{"order": "the ground state's order (spins opposed in none of the Co–Co pairs at 2.22 Å, all at 3.97 Å and none at 5.99 Å)", "energy_meV_per_magnetic_atom": -40}, {"order": "spins opposed in none of the Co–Co pairs at 2.22 Å, all at 3.97 Å and all at 5.99 Å", "energy_meV_per_magnetic_atom": -1.9}, {"order": "parallel spins", "energy_meV_per_magnetic_atom": 0}, {"order": "spins opposed in none of the Co–Co pairs at 2.22 Å, none at 3.97 Å and all at 5.99 Å", "energy_meV_per_magnetic_atom": 30}, {"order": "spins opposed in all of the Co–Co pairs at 2.22 Å, none at 3.97 Å and none at 5.99 Å (0.9 μB on Co)", "energy_meV_per_magnetic_atom": 207}]}, "structure": {"cell": {"a": 3.845, "b": 14.273, "c": 3.96}, "sites": [["Y", "4i", 0, 0.1408, 0], ["Mg", "2c", 0.5, 0, 0.5], ["Co", "4j", 0, 0.2889, 0.5]], "relaxed_in": "r²SCAN", "starting_structure": "a guess, made by putting other elements into another crystal's structure, and relaxing or resizing it with learned potentials"}, "ground_state": {"method": "r²SCAN", "program": "dft", "energy_above_hull_meV_per_atom": 4}, "notes_on_the_results": {"notes": ["By their coarse meshes of k-points, the list's energies can be several meV off.", "Spins are parallel out to 3.84 Å, and opposed in all of the Co–Co pairs at 3.96 Å and in all at 4.54 Å. The spins form alternating (001) layers, 4.0 Å apart.", "This is the lowest state found from 13 collinear starts. The list's distances and energies, per Co, are from rougher runs with fewer k-points, on the structure relaxed from parallel spins. With the two compared states relaxed and with the full k-points, this state lies 39 meV per Co below parallel spins. The list leaves out further states, from +151 up."]}}